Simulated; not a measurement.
{"formula": "NaBi3O2(PO4)2", "space_group": "P1", "property": "spin–orbit splittings at the band edges", "method": {"name": "r²SCAN with spin–orbit coupling", "program": "dft", "known_error": "In our tests on 11 semiconductors with no atom heavier than tellurium, r²SCAN's split-off energies were typically 5% under the measured ones (in Carrier and Wei, arXiv:cond-mat/0403409), while its gaps are usually too narrow, and its spin splittings have had only one test against measurement (Sakano et al., arXiv:1205.3005)."}, "notes": ["The bands, and so the gap, were made self-consistent with spin–orbit coupling, with no atom moved.", "Coordinates of k are in the reciprocal axes of the conventional cell.", "The remaining notes are on the crystal's structure and ground state.", "With spin–orbit coupling a gap in r²SCAN is usually too narrow, so it needn't be nearer the real one than the gap without."], "values": {"r²SCAN_gap_without_the_coupling_eV": 3.87, "r²SCAN_gap_with_the_coupling_eV": 3.28, "valence_top_at": "near k = (0.29, 0.37, −0.42)", "conduction_bottom_at": "near k = (0.08, 0.5, −0.46)", "valence_spin_splitting_meV": 8, "conduction_spin_splitting_meV": 170, "conduction_spin_splitting_coefficient_α_eV_Å": 0.86}, "structure": {"cell": {"a": 5.614, "b": 6.704, "c": 6.942, "alpha": 107.2, "beta": 109.1, "gamma": 99.65}, "sites": [["Na", "1a", 0, 0, 0], ["Bi", "1a", 0.2211, 0.5581, 0.1049], ["Bi", "1a", 0.4517, 0.169, 0.7579], ["Bi", "1a", 0.7856, 0.3788, 0.3477], ["P", "1a", 0.4348, 0.6313, 0.6914], ["P", "1a", 0.8289, 0.9445, 0.4355], ["O", "1a", 0.0101, 0.9706, 0.6672], ["O", "1a", 0.2551, 0.4897, 0.7622], ["O", "1a", 0.254, 0.6014, 0.4545], ["O", "1a", 0.38, 0.2877, 0.0816], ["O", "1a", 0.5253, 0.8731, 0.8441], ["O", "1a", 0.5995, 0.0434, 0.4365], ["O", "1a", 0.6682, 0.5423, 0.6961], ["O", "1a", 0.7056, 0.6961, 0.2893], ["O", "1a", 0.8582, 0.3187, 0.0417], ["O", "1a", 0.9897, 0.0622, 0.3383]], "relaxed_in": "r²SCAN", "starting_structure": "a guess, made by putting other elements into another crystal's structure, and relaxing or resizing it with learned potentials"}, "ground_state": {"method": "r²SCAN", "program": "dft", "energy_above_hull_meV_per_atom": 0, "magnetic_order": "none"}, "notes_on_the_results": {"notes": ["Without the coupling, neither edge is a threefold level that lies clear of the other bands, so no split-off energy is given.", "Spins at the valence edge: the band's two branches lie 8.4 meV apart. The edge is a valley away from the k-points at which time reversal makes them meet, so it has no linear coefficient. Of such points the band comes nearest to the edge at the zone-boundary point k = (0.5, 0.5, −0.5), 26 meV lower, near which its branches part by 2αk, with α of 0.06 eV Å roughly along [2 2 3] and next to nothing across it.", "Spins at the conduction edge: the band's two branches lie 166 meV apart. The edge lies 0.127 Å⁻¹ from the zone-boundary point k = (0, 0.5, −0.5), where time reversal makes them meet, and 33 meV lower than the band there. Near that point they part by 2αk, with a linear coefficient α of 0.86 eV Å roughly along [3 −1 0], 0.38 roughly along [2 3 3], and next to nothing at right angles to both. The edge's offset is partly in a direction with less splitting, and parts the levels only as 0.096 Å⁻¹ would at the largest α. The spins mix Rashba's pattern with Dresselhaus's. Their component along any one axis makes up at most 80% of their squared length, with each direction of k weighted by its splitting squared. Rashba's pattern makes up 28% of the spins' squared length, with the same weights.", "The remaining notes are on the crystal's structure and ground state.", "Without spin–orbit coupling, a wide gap in r²SCAN of an oxide of Bi is typically within about 10% of the measured edge of absorption."]}, "run_times": {"this_property": ["r²SCAN+SOC single point with band energies (16 atoms, 48 k-points, with a search for the band edges over many further k-points): 2.0 min on 16 vCPUs (Intel Xeon)."]}}